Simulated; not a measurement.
{"formula": "Zn2Si2AsP3", "space_group": "C2", "property": "surface energy and band edges", "of": {"face": "(1 1 -1)", "terminations": ["ZnSiAsP, with ZnP at 1.86 Å beneath it as cut", "SiP, with ZnP at 0.12 Å beneath it as cut"]}, "method": {"name": "r²SCAN on a slab, with HSE06 for the band edges that are marked so", "program": "dft", "known_error": "In our tests on ten faces, ionisation energies were on average 0.4 eV off in HSE06 and 0.8 in r²SCAN, and up to 1.1 and 1.7 too low (MgO), and seven faces' affinities 0.3 and 0.4 eV off on average, and up to 0.9 and 1.2; the surface energy is untested."}, "notes": ["The band edges are the crystal's own, and leave out the face's states in the gap, which either side may hold.", "The cut breaks 4.9 Si–P (2.26 to 2.27 Å), 2.5 Zn–As (2.44 Å) and 2.5 Zn–P (2.37 Å) bonds per nm², for the two new faces together.", "The slab's two sides differ, so its energy and stress are their means, and any pair of numbers is in the order of the terminations.", "The slab is bare and stoichiometric. A learned potential (PET-OMat) chose its cut and starting positions, from which r²SCAN relaxed it, with its middle held. A reconstruction may have been missed.", "The remaining notes are on the crystal's structure and ground state.", "The gap in r²SCAN is typically 20 to 30% too narrow, by our tests."], "values": {"mean_surface_energy_J_per_m2": 0.91, "ionisation_energy_eV": [5.46, 5.53], "electron_affinity_eV": [3.97, 4.04], "ionisation_energy_hse06_eV": [5.71, 5.79], "electron_affinity_hse06_eV": [3.82, 3.89], "empty_surface_states_below_conduction_bottom_eV": 0.59, "mean_tensile_surface_stress_averaged_over_directions_N_per_m": 0.8, "outer_atoms_move_out_from_slab_middle_A": [{"P": 0.32, "Si": -0.46, "Zn": -0.42, "As": 0.16}, {"Si": -0.45, "P": 0.28}]}, "structure": {"cell": {"a": 11.868, "b": 5.424, "c": 5.442, "beta": 116.99}, "sites": [["Zn", "4c", 0.1287, 0, 0.8703], ["Si", "4c", 0.1268, 0.5136, 0.3822], ["As", "2a", 0, 0.2696, 0], ["P", "2b", 0, 0.7427, 0.5], ["P", "4c", 0.2499, 0.7595, 0.268]], "relaxed_in": "r²SCAN", "starting_structure": "a calculated one from the Materials Project", "slab": {"atoms": 40, "thickness_A": 19.2, "surface_cell": {"a": 6.52, "b": 6.55, "gamma": 108.0}}}, "ground_state": {"method": "r²SCAN", "program": "dft", "energy_above_hull_meV_per_atom": 4, "magnetic_order": "none"}, "notes_on_the_results": {"notes": ["Another cut of this face gives 0.92 J/m², as the mean of its two sides."]}, "run_times": {"this_property": ["The learned potential PET-OMat, first guess at the structure, which DFT may not use (8 atoms): 11 s on 4 vCPUs (AMD EPYC).", "The learned potential PET-OMat, screening and relaxations of candidate slabs, 3 runs (at most 128 atoms): from 43 s (1 face) to 4.5 min (15 faces) on 16 vCPUs, summing to 6.0 min.", "r²SCAN single point, 22 runs: from 13 s (48 atoms, 6 k-points, cell with vacuum) to 2.2 min (32 atoms, 100 k-points, cell with vacuum) on 16 vCPUs (AMD EPYC), summing to 17 min.", "r²SCAN single point, 8 runs: from 14 s (8 atoms, 80 k-points) to 32 s (24 atoms, 16 k-points, cell with vacuum) on 4 vCPUs, summing to 2.9 min.", "r²SCAN relaxation in a fixed cell, 2 runs (24 atoms, 9 k-points, cell with vacuum): 44 s (5 steps) and 55 s (4 steps) on 4 vCPUs (Intel Xeon).", "r²SCAN relaxation in a fixed cell, 8 runs (cell with vacuum): from 28 s (40 atoms, 9 k-points, 5 steps) to 89 s (64 atoms, 15 k-points, 5 steps) on 16 vCPUs (AMD EPYC), summing to 6.6 min.", "r²SCAN single point with band energies, 5 runs (cell with vacuum): from 48 s (40 atoms, 16 k-points, bands at 20 k-points) to 2.4 min (64 atoms, 18 k-points, bands at 22 k-points) on 16 vCPUs (AMD EPYC), summing to 8.2 min.", "r²SCAN single point with band energies, 2 runs (8 atoms, bands at 1 k-point): 8 s (48 k-points) and 13 s (5×5×5 k-mesh) on 4 vCPUs (AMD EPYC).", "HSE06 single point with band energies (8 atoms, 5×5×5 k-mesh, bands at 3 k-points): 33 s on 16 vCPUs (AMD EPYC).", "HSE06 single point, 5 runs (cell with vacuum): from 1.8 min (24 atoms, 4 k-points) to 30 min (48 atoms, 6 k-points) on 16 vCPUs (AMD EPYC), summing to 78 min.", "Together these used 32 vCPU-hours.", "These runs were for 6 cuts of its faces together."]}}